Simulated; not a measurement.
{"formula": "Cd3Bi2Br2", "space_group": "P-1", "property": "electric field gradients and quadrupole couplings", "method": {"name": "r²SCAN+rVV10", "program": "dft", "known_error": "In our tests on 74 crystals, 83 quadrupole couplings of various elements lay typically 10% from the measured ones, and within 25% four times in five, though small ones can be far off."}, "notes": ["The gradients are for atoms at rest. Vzz is the tensor's principal value of largest size. A coupling is the size of eQVzz/h, for the isotope's tabulated quadrupole moment Q (Stone, IAEA, INDC(NDS)-0833, 2021, and for Bi arXiv:2503.19488). A site's number counts its element's sites in the structure's order. The gradients are calculated with harder PAW data than usual, which can change the gradients at elements other than Bi by about a tenth.", "Spin–orbit coupling is left out, which can move the gradients at and beside Bi. In our tests it moved some heavy elements' by next to nothing, and Bi's in Bi₂Se₃ by over half.", "The remaining notes are on the crystal's structure and ground state.", "The ground state's two gaps alone don't show whether spin–orbit coupling has inverted the bands.", "Without spin–orbit coupling, the gap in r²SCAN+rVV10 of a compound of Pb, Bi or Po can be far wider than the real one, as it is in PbTe and Bi₂Te₃.", "With spin–orbit coupling a gap in r²SCAN+rVV10 is usually too narrow, unless the bands are inverted, so it needn't be nearer the real one than the gap without."], "caution": "Some of these results are doubtful; see the notes after them.", "structure": {"cell": {"a": 4.657, "b": 6.827, "c": 7.767, "alpha": 72.51, "beta": 85.23, "gamma": 70.37}, "sites": [["Cd", "1a", 0, 0, 0], ["Cd", "2i", 0.1362, 0.4381, 0.7411], ["Bi", "2i", 0.4306, 0.2868, 0.0834], ["Br", "2i", 0.1437, 0.7491, 0.4303]], "relaxed_in": "r²SCAN+rVV10", "starting_structure": "a calculated one from the Alexandria database"}, "values": {"sites": {"Cd1": {"Vzz_1e21_V_per_m2": -21.4, "asymmetry": 0.38}, "Cd2": {"Vzz_1e21_V_per_m2": -13.2, "asymmetry": 0.47}, "Bi": {"Vzz_1e21_V_per_m2": 41.8, "asymmetry": 0.95, "Vzz_axis": "towards a neighbouring Bi", "isotope": "209Bi", "quadrupole_coupling_size_MHz": 427, "highest_NQR_line_MHz": 65.7}, "Br": {"Vzz_1e21_V_per_m2": -19.2, "asymmetry": 0.43, "isotope": "79Br", "quadrupole_coupling_size_MHz": 143, "highest_NQR_line_MHz": 73.9}}}, "ground_state": {"method": "r²SCAN+rVV10", "program": "dft", "energy_above_hull_meV_per_atom": 104, "magnetic_order": "none"}, "notes_on_the_results": {"notes": ["By Löwdin's projections, Bi's p orbital along the axis of Vzz holds 1.05 electrons, and the two across it 1.38 each on average. These counts move charge from anions to cations, so they compare only between sites with like neighbours, and to about 0.03 electron. In our tests such counts followed large changes of a gradient, but not always those of about 10%.", "Where the asymmetry is near 1, Vzz's sign and axis say little.", "The remaining notes are on the crystal's structure and ground state.", "The crystal's relaxation moved far from the starting structure."]}, "run_times": {"this_property": ["r²SCAN+rVV10 single point with electric field gradients (7 atoms, 168 k-points, 800 eV cutoff): 14 s on 16 vCPUs (AMD EPYC).", "r²SCAN+rVV10 single point (7 atoms, 168 k-points): 6 s on 16 vCPUs (AMD EPYC).", "Together these used 5.3 vCPU-minutes."]}}